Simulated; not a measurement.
{"formula": "K2ZnMnCl6", "space_group": "R-3", "property": "relaxed structure and formation energy", "method": {"name": "r²SCAN+U (U = 1.7 eV on Mn)", "program": "dft", "known_error": "On oxides and halides with a U in our tests, it missed measured formation enthalpies by 0.03 eV per atom and volumes by 1% on average. Its competing phases and elements may have used any of our builds. Put on one zero, their energies agreed within 0.13 meV per atom in nine of ten, but about one magnetic run in fifty ended in another state."}, "notes": ["A learned potential took the relaxation's first steps, and DFT finished it. No distortion of lower symmetry was looked for, except any that an order of spins or orbitals brings, so the crystal may be unstable against one.", "The hull is built from a list of measured and predicted phases of these elements, in the same method. Most of those were relaxed by a learned potential and then loosely by DFT, which in a few left the potential's cell as it was.", "The energies of the metals with a U, and of O₂, F₂ and Cl₂, each have a shift that is fitted to measured formation enthalpies.", "The formation energy is relative to bcc K, hcp Zn, Mn's fitted energy and Cl₂'s fitted energy.", "Our list of phases has no other structure of this formula, so none was compared.", "Its gap is called direct or indirect in the zone of the magnetic cell, which is twice as large as the crystal's primitive cell and folds its bands.", "In our tests on five chlorides and bromides, the gap in r²SCAN with a U was up to 1.5 eV too narrow.", "r²SCAN+U can choose the wrong magnetic order, or give one to a crystal that really has none."], "structure": {"cell": {"a": 7.03, "c": 16.955}, "sites": [["K", "6c", 0, 0, 0.2495], ["Zn", "3a", 0, 0, 0], ["Mn", "3b", 0, 0, 0.5], ["Cl", "18f", 0.0053, 0.4506, 0.749]], "relaxed_in": "r²SCAN+U (U = 1.7 eV on Mn)", "before_relaxation": {"source": "a calculated one from the Alexandria database", "space_group": "R-3", "cell": {"a": 7.08, "c": 17.115}, "sites": [["K", "6c", 0, 0, 0.2497], ["Zn", "3a", 0, 0, 0], ["Mn", "3b", 0, 0, 0.5], ["Cl", "18f", 0.0027, 0.451, 0.7495]]}}, "values": {"formation_energy_eV_per_atom": -1.789, "energy_above_hull_meV_per_atom": 37, "band_gap_eV": 3.04, "gap_is_direct": true, "least_direct_gap_eV": 3.04, "density_g_per_cm3": 2.82, "volume_Å3_per_atom": 24.19, "magnetic_order": "antiferromagnetic", "kind_of_order_is_decided_in_this_method": true, "net_moment_μB_per_formula_unit": 0.0, "dimensions_of_bonding": 3, "is_polar": false, "nearest_neighbours_Å": {"Zn–Cl": 2.46, "Mn–Cl": 2.53, "K–Cl": 3.15}, "neighbours": {"K": "12 Cl at 3.15 to 3.88 Å [distorted KCl₁₂ cuboctahedron]", "Zn": "6 Cl at 2.46 Å [ZnCl₆ octahedron]", "Mn": "6 Cl at 2.53 Å [MnCl₆ octahedron]", "Cl": "1 Zn at 2.46 Å, 1 Mn at 2.53 Å (Zn–Cl–Mn 163°) and 4 K at 3.15 to 3.88 Å"}, "lowest_mixture_of_other_formulas": [{"formula": "KZnMnCl5", "space_group": "C2/c", "share_of_atoms": 0.4, "formation_energy_eV_per_atom": -1.704, "structure_is_from": "Alexandria"}, {"formula": "K2ZnCl4", "space_group": "Pna2_1", "share_of_atoms": 0.35, "formation_energy_eV_per_atom": -1.907}, {"formula": "KMnCl3", "space_group": "Pnma", "share_of_atoms": 0.25, "formation_energy_eV_per_atom": -1.909, "structure_is_from": "the Materials Project"}], "energy_above_that_mixture_meV_per_atom": 37}, "notes_on_the_results": {"notes": ["Through its 6 Cl, Zn shares corners with 6 Mn. Through its 6 Cl, Mn shares corners with 6 Zn. That count leaves out K.", "Occupations of the d shells' natural orbitals, out of 1 for each spin, with U = 1.7 eV on Mn: Mn, majority 1.00 × 3, 0.99 × 2 and minority 0.09 × 2, 0.03 × 3."]}, "run_times": {"relaxation_and_ground_state": ["The learned potential PET-OMat, first guess at the structure, which DFT may not use (10 atoms): 10 s on 4 vCPUs (AMD EPYC).", "r²SCAN+U single point, 5 runs (spin-polarised): from 12 s (10 atoms, 50 k-points) to 30 s (10 atoms, 162 k-points) on 4 vCPUs (Intel Xeon), summing to 91 s.", "r²SCAN+U single point, 4 runs (spin-polarised): from 9 s (20 atoms, 32 k-points, light settings) to 35 s (20 atoms, 108 k-points) on 16 vCPUs (Intel Xeon), summing to 67 s.", "r²SCAN+U relaxation (10 atoms, 50 k-points, spin-polarised, 5 steps): 12 s on 16 vCPUs (Intel Xeon).", "r²SCAN+U single point with band energies, 2 runs (20 atoms, 108 k-points, spin-polarised): 45 s (bands at 29 k-points) and 65 s (bands at 89 k-points) on 16 vCPUs (Intel Xeon).", "Together these used 57 vCPU-minutes."]}}